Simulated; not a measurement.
{"formula": "KAuZrS3", "space_group": "P2_1/m", "property": "spin–orbit splittings at the band edges", "method": {"name": "r²SCAN with spin–orbit coupling", "program": "dft", "known_error": "In our tests on 11 semiconductors with no atom heavier than tellurium, r²SCAN's split-off energies were typically 5% under the measured ones (in Carrier and Wei, arXiv:cond-mat/0403409), while its gaps are usually too narrow, and its spin splittings have had only one test against measurement (Sakano et al., arXiv:1205.3005)."}, "notes": ["The bands, and so the gap, were made self-consistent with spin–orbit coupling, with no atom moved.", "The crystal has an inversion, which with time reversal keeps every level twofold, so no band's spins are split.", "Coordinates of k are in the reciprocal axes of the conventional cell."], "caution": "The crystal's structure or ground state is in some doubt; see the notes after the results.", "values": {"r²SCAN_gap_without_the_coupling_eV": 0.48, "r²SCAN_gap_with_the_coupling_eV": 0.53, "valence_top_at": "zone-boundary point k = (0.5, 0, −0.5)", "conduction_bottom_at": "zone-boundary point k = (0.5, 0, 0)", "valence_spin_splitting_meV": 0, "valence_spin_splitting_coefficient_α_eV_Å": 0, "conduction_spin_splitting_meV": 0, "conduction_spin_splitting_coefficient_α_eV_Å": 0}, "structure": {"cell": {"a": 8.468, "b": 3.735, "c": 9.56, "beta": 108.76}, "sites": [["K", "2e", 0.2127, 0.25, 0.2335], ["Au", "2e", 0.116, 0.25, 0.541], ["Zr", "2e", 0.6793, 0.25, 0.1562], ["S", "2e", 0.1235, 0.25, 0.8607], ["S", "2e", 0.5455, 0.25, 0.8689], ["S", "2e", 0.6917, 0.25, 0.4271]], "relaxed_in": "r²SCAN", "starting_structure": "a calculated one from the Alexandria database"}, "ground_state": {"method": "r²SCAN", "program": "dft", "energy_above_hull_meV_per_atom": 21, "magnetic_order": "none"}, "notes_on_the_results": {"notes": ["Without the coupling, neither edge is a threefold level that lies clear of the other bands, so no split-off energy is given.", "The remaining notes are on the crystal's structure and ground state.", "In r²SCAN, a gap as narrow as this crystal's is often half the real one, or less."]}, "run_times": {"this_property": ["r²SCAN+SOC single point with band energies (12 atoms, 60 k-points, with a search for the band edges over many further k-points): 15 s on 16 vCPUs (Intel Xeon)."]}}